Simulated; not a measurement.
{"material": "amorphous Si₆₃Ti₁₉Ba₁₈ oxide", "family": "silicate glasses and oxynitrides", "design": {"base": "Si", "second": "Ba", "second_percent": 18, "third": "Ti", "third_percent": 19, "fourth": null, "fourth_percent": 0, "nitrogen": 0}, "nominal_atomic_percent": {"Ba": 6.38, "O": 64.54, "Si": 22.34, "Ti": 6.74}, "method": "One cell of this glass, which learned potentials quenched from the melt and DFT then relaxed. One cell's values scatter about the glass's. Springs kept the hot anions from pairing. So fast a quench leaves more disorder than a real glass has, and the composition may really crystallise or unmix. VASP then calculated the cells in r²SCAN+rVV10 at one k-point, without spin. A cell counts as relaxed if no force is over 0.15 eV/Å. A learned potential proposes how the ions follow a strain or a field, and directions in which it slides are pinned. That can leave one cell's modulus a fifth too high. The moduli are Voigt's averages, an upper bound. Neighbours are counted within 1.32 times the cation's usual distance to its three nearest anions, and their means are over the cations. The mean bond length averages each kind of bond's median. The formation energy is from the elements' crystals and molecules, whose runs had their own cutoff and k-meshes, with no correction. The electrons' responses are plain r²SCAN's. The spectrum is of independent electrons on a finer mesh, with the empty bands raised by HSE06's shift. Tauc's line is fitted where α is 30,000 to 200,000 per cm, and no gap is given where it ends well below the cells' lowest transitions. The index is at 633 nm, from ε∞ in a finite field, with that spectrum's dispersion.", "check_against_measurements": {"summary": "Against measurements on dense films and bulk glasses of oxides and oxynitrides, this method's mean error, and its root-mean-square error in a change, were: density 1% low and 5% (45 cases); Young's modulus 18% low and 21% (29 cases); index 1% high and 3% (34 cases); dielectric constant κ 3% low and 37% (76 cases); Tauc gap 13% low and 23% (31 cases, and 1 with no value). Over amorphous materials of all sorts, they were 1% high and 2% for 50 bond lengths, and 1% high and 13% for 53 coordination numbers. No formation energy or thermal conductivity was compared.", "properties": {"density": {"bar": "met", "least_change_taken_as_resolved": "12%"}, "Young's modulus": {"bar": "missed, with an error in a change of 21% (23% among films), against a bar of 11% and 64% for predicting no change", "least_change_taken_as_resolved": "26%"}, "refractive index": {"bar": "missed, with an error in a change of 4.1% among films, against a bar of 3.5% and 19% for predicting no change", "least_change_taken_as_resolved": "7%"}, "dielectric constant κ": {"bar": "missed, with an error in a change of 37% (45% among films), against a bar of 15% and 90% for predicting no change", "least_change_taken_as_resolved": "57%"}, "Tauc gap": {"bar": "missed, with an error in a change of 23%, against a bar of 9% and 39% for predicting no change", "least_change_taken_as_resolved": "26%"}, "mean bond length": {"bar": "missed, with an error in a change of 2.7% among films, against a bar of 2% and 22% for predicting no change", "least_change_taken_as_resolved": "4%"}, "mean coordination number": {"bar": "missed, with an error in a change of 13% (15% among films), against a bar of 10% and 69% for predicting no change", "least_change_taken_as_resolved": "17%"}}}, "atoms_in_the_cell": {"Ba": 7, "O": 63, "Si": 22, "Ti": 6}, "density_g_per_cm3": 3.396, "youngs_modulus_gpa": 58.739, "mean_coordination": 4.857, "mean_bond_length_angstrom": 2.033, "formation_energy_ev_per_atom": -3.104, "static_dielectric_constant": 8.27, "refractive_index": 1.689, "tauc_gap_ev": 4.571, "bulk_modulus_gpa": 41.088, "shear_modulus_gpa": 23.277, "electronic_dielectric_constant": 2.79, "hse06_gap_between_levels_at_gamma_ev": 4.251, "failures": [], "structure_from_the_learned_potential": {"cubic_cell_side_angstrom": 11.21, "positions_angstrom": {"Ba": [[10.692, 6.567, 1.423], [8.813, 1.205, 8.599], [5.305, 3.011, 5.617], [7.904, 5.617, 8.041], [7.315, 4.569, 0.52], [6.391, 0.572, 1.565], [1.083, 9.225, 8.838]], "O": [[6.388, 10.717, 8.567], [9.957, 4.195, 0.509], [1.745, 0.839, 2.378], [10.592, 2.348, 6.375], [9.544, 2.771, 3.992], [3.2, 2.946, 2.844], [3.788, 8.745, 2.064], [4.226, 0.606, 7.166], [9.721, 3.769, 8.632], [2.904, 9.5, 7.375], [7.596, 7.516, 2.914], [5.74, 0.999, 4.053], [0.961, 2.664, 4.204], [10.844, 0.477, 4.552], [9.943, 6.002, 3.954], [8.985, 9.937, 7.033], [1.16, 5.017, 7.867], [8.536, 0.478, 0.053], [8.573, 6.728, 10.894], [3.846, 4.001, 8.3], [3.527, 4.786, 1.002], [2.327, 0.653, 9.8], [3.334, 5.832, 9.751], [5.189, 6.206, 3.061], [3.768, 8.838, 10.584], [0.097, 0.404, 8.587], [0.075, 9.51, 5.858], [2.096, 0.005, 5.534], [9.006, 9.236, 4.408], [6.006, 4.642, 9.615], [4.392, 10.14, 5.146], [2.561, 6.022, 3.316], [5.351, 7.064, 9.227], [8.473, 9.786, 1.903], [6.432, 8.843, 10.925], [4.907, 1.156, 9.761], [9.725, 7.516, 6.216], [5.015, 6.856, 0.609], [7.51, 4.968, 3.288], [2.21, 6.88, 0.753], [9.729, 9.306, 10.897], [6.835, 10.67, 5.96], [10.131, 4.99, 6.163], [3.943, 11.086, 0.619], [0.989, 9.824, 3.415], [6.415, 1.993, 7.711], [3.304, 2.382, 0.267], [1.141, 4.789, 10.874], [6.483, 9.775, 3.544], [5.862, 8.33, 6.872], [5.54, 3.013, 1.567], [6.539, 6.578, 5.2], [0.329, 2.337, 10.368], [0.827, 3.169, 1.648], [1.568, 2.613, 8.013], [3.862, 7.049, 5.566], [7.719, 4.022, 5.82], [5.271, 5.693, 7.261], [0.908, 6.704, 5.46], [1.699, 9.822, 0.844], [8.002, 8.253, 8.619], [10.724, 11.031, 1.475], [2.728, 4.276, 5.967]], "Si": [[3.316, 9.562, 0.758], [9.387, 10.532, 0.717], [0.782, 10.577, 4.863], [0.97, 10.684, 2.031], [6.681, 6.334, 3.598], [2.555, 5.545, 11.107], [4.775, 5.405, 8.918], [9.703, 9.12, 5.876], [10.767, 2.071, 4.799], [1.066, 1.501, 9.171], [5.466, 0.851, 8.243], [5.828, 10.768, 4.713], [5.147, 7.889, 10.574], [7.903, 9.073, 3.241], [5.32, 6.964, 6.246], [1.669, 2.411, 2.776], [10.559, 6.373, 5.396], [3.406, 10.59, 6.366], [2.427, 4.031, 7.589], [0.168, 3.568, 0.212], [3.999, 3.286, 1.445], [3.617, 1.027, 10.687]], "Ti": [[7.101, 9.529, 7.408], [3.797, 6.869, 2.012], [10.939, 3.839, 7.454], [8.789, 4.355, 4.545], [8.147, 8.33, 10.386], [2.515, 5.951, 5.056]]}}, "structure_relaxed_by_dft": {"cubic_cell_side_angstrom": 11.201, "positions_angstrom": {"Ba": [[10.675, 6.519, 1.416], [8.826, 1.157, 8.516], [5.304, 3.047, 5.649], [7.899, 5.652, 8.029], [7.3, 4.555, 0.492], [6.397, 0.583, 1.564], [1.159, 9.214, 8.903]], "O": [[6.357, 10.695, 8.577], [9.934, 4.168, 0.487], [1.767, 0.844, 2.395], [10.587, 2.318, 6.397], [9.54, 2.759, 4.016], [3.188, 2.983, 2.846], [3.783, 8.726, 2.067], [4.208, 0.613, 7.189], [9.682, 3.752, 8.632], [2.941, 9.464, 7.377], [7.561, 7.517, 2.889], [5.745, 1.04, 4.066], [0.963, 2.658, 4.223], [10.834, 0.458, 4.56], [9.93, 6.003, 3.956], [8.972, 9.932, 7.023], [1.147, 4.981, 7.897], [8.536, 0.478, 0.034], [8.562, 6.722, 10.85], [3.843, 3.991, 8.289], [3.519, 4.802, 0.988], [2.346, 0.638, 9.792], [3.31, 5.829, 9.714], [5.172, 6.156, 3.042], [3.764, 8.848, 10.573], [0.118, 0.368, 8.578], [0.076, 9.469, 5.859], [2.085, 11.194, 5.561], [9.003, 9.197, 4.406], [6.002, 4.662, 9.581], [4.396, 10.163, 5.143], [2.52, 6.004, 3.278], [5.328, 7.078, 9.207], [8.479, 9.781, 1.896], [6.43, 8.841, 10.928], [4.918, 1.186, 9.772], [9.697, 7.486, 6.233], [5.001, 6.854, 0.599], [7.519, 4.96, 3.265], [2.195, 6.891, 0.728], [9.746, 9.297, 10.893], [6.836, 10.694, 5.977], [10.138, 4.961, 6.155], [3.952, 11.082, 0.63], [0.999, 9.81, 3.417], [6.418, 1.989, 7.713], [3.287, 2.389, 0.274], [1.13, 4.78, 10.87], [6.495, 9.8, 3.554], [5.848, 8.33, 6.846], [5.533, 3.023, 1.556], [6.526, 6.572, 5.174], [0.355, 2.324, 10.345], [0.81, 3.159, 1.652], [1.587, 2.577, 7.989], [3.853, 7.052, 5.503], [7.712, 4.052, 5.827], [5.233, 5.705, 7.234], [0.907, 6.695, 5.466], [1.705, 9.833, 0.845], [7.994, 8.272, 8.617], [10.723, 11.04, 1.485], [2.706, 4.283, 5.958]], "Si": [[3.319, 9.561, 0.768], [9.395, 10.533, 0.713], [0.782, 10.548, 4.876], [0.98, 10.689, 2.042], [6.671, 6.315, 3.573], [2.54, 5.549, 11.079], [4.758, 5.416, 8.89], [9.692, 9.094, 5.882], [10.762, 2.052, 4.815], [1.084, 1.476, 9.151], [5.458, 0.856, 8.251], [5.834, 10.794, 4.719], [5.142, 7.895, 10.561], [7.898, 9.069, 3.232], [5.299, 6.968, 6.212], [1.666, 2.419, 2.785], [10.548, 6.356, 5.405], [3.409, 10.579, 6.376], [2.42, 4.008, 7.579], [0.164, 3.546, 0.205], [3.988, 3.301, 1.444], [3.623, 1.035, 10.691]], "Ti": [[7.079, 9.526, 7.401], [3.783, 6.85, 2.008], [10.918, 3.814, 7.469], [8.786, 4.353, 4.542], [8.15, 8.343, 10.383], [2.506, 5.94, 5.024]]}}, "run_times": ["melt and quench on the learned potential PET-MAD-S 1.6 (with VASP's single points, to correct its pressure), 6 runs (98 to 101 atoms): 5,660 to 8,773 s each on 4 vCPUs (AMD EPYC).", "r²SCAN+rVV10 relaxation in VASP, 6 runs (98 to 101 atoms): 350 to 4,278 s each on 16 vCPUs (AMD EPYC, Intel Xeon).", "r²SCAN response to a field in VASP, 4 runs (98 to 99 atoms): 1,610 to 4,553 s each on 16 vCPUs (AMD EPYC).", "r²SCAN response to a field in VASP (again, by damped steps, as the Born charges had missed their sum rule), 2 runs (99 atoms): 2,405 to 3,394 s each on 16 vCPUs (AMD EPYC).", "r²SCAN+rVV10 force constants in VASP, 4 runs (98 to 99 atoms): 550 to 1,632 s each on 16 vCPUs (AMD EPYC, Intel Xeon).", "r²SCAN+rVV10 elastic constants in VASP, 6 runs (98 to 101 atoms): 1,062 to 1,718 s each on 16 vCPUs (AMD EPYC, Intel Xeon).", "HSE06 levels in VASP, 4 runs (98 to 99 atoms): 244 to 521 s each on 16 vCPUs (AMD EPYC, Intel Xeon).", "r²SCAN optical spectrum in VASP, 4 runs (98 to 99 atoms): 747 to 1,899 s each on 16 vCPUs (AMD EPYC, Intel Xeon)."]}